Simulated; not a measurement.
{"formula": "CrP5O15", "space_group": "Pc", "property": "relaxed structure and formation energy", "method": {"name": "r²SCAN+U+rVV10 (U = 1 eV on Cr)", "program": "dft", "known_error": "On oxides and halides with a U in our tests, it missed measured formation enthalpies by 0.03 eV per atom and volumes by 2% on average. Its competing phases and elements may have used any of our builds. Put on one zero, their energies agreed within 0.13 meV per atom in nine of ten, but about one magnetic run in fifty ended in another state."}, "notes": ["The hull is built from a list of measured and predicted phases of these elements, in the same method. Most of those were relaxed by a learned potential and then loosely by DFT, which in a few left the potential's cell as it was.", "The energies of the metals with a U, and of O₂, F₂ and Cl₂, each have a shift that is fitted to measured formation enthalpies.", "A label such as P1 counts that element's sites, in the structure's order.", "The formation energy is relative to Cr's fitted energy, black P (measured enthalpies usually start from red P or else from white P, which lies higher) and O₂'s fitted energy.", "Its gap is called direct or indirect in the zone of the magnetic cell, which is twice as large as the crystal's primitive cell and folds its bands.", "In our tests on oxides, the gap in r²SCAN with a U missed measured ones by 0.5 eV on average, and was about as often too wide as too narrow.", "r²SCAN+U+rVV10 can choose the wrong magnetic order, or give one to a crystal that really has none."], "caution": "Some of these results are doubtful; see the notes after them.", "structure": {"cell": {"a": 5.046, "b": 9.142, "c": 12.81, "beta": 109.25}, "sites": [["Cr", "2a", 0.0098, -0.0069, 0.0012], ["P", "2a", 0.0051, 0.0263, 0.7508], ["P", "2a", 0.4496, 0.1805, 0.9236], ["P", "2a", 0.2761, 0.4693, 0.8269], ["P", "2a", 0.4249, 0.4851, 0.6268], ["P", "2a", 0.5748, 0.1943, 0.5823], ["O", "2a", 0.044, 0.0532, 0.1553], ["O", "2a", 0.1432, 0.4891, 0.0434], ["O", "2a", 0.2678, 0.1345, 0.8006], ["O", "2a", 0.3648, 0.3766, 0.3626], ["O", "2a", 0.2699, 0.1678, 0.5618], ["O", "2a", 0.3271, 0.1193, 1.0053], ["O", "2a", 0.4154, 0.3538, 0.919], ["O", "2a", 0.3963, 0.4114, 0.7351], ["O", "2a", 0.6153, 0.3673, 0.5945], ["O", "2a", 0.574, 0.3695, 0.1498], ["O", "2a", 0.7028, 0.1393, 0.5004], ["O", "2a", 0.7523, 0.1547, 0.9416], ["O", "2a", 0.9631, 0.5305, 0.2925], ["O", "2a", 0.7506, 0.1402, 0.7044], ["O", "2a", 0.9657, 0.059, 0.3438]], "relaxed_in": "r²SCAN+U+rVV10 (U = 1 eV on Cr)", "before_relaxation": {"source": "a calculated one from the Materials Project", "space_group": "Pc", "cell": {"a": 5.215, "b": 9.728, "c": 13.116, "beta": 109.9}, "sites": [["Cr", "2a", 0, 0.0027, 0], ["P", "2a", 0.0011, 0.0168, 0.7497], ["P", "2a", 0.4208, 0.1771, 0.9154], ["P", "2a", 0.4629, 0.4701, 0.8531], ["P", "2a", 0.5126, 0.4677, 0.6355], ["P", "2a", 0.5781, 0.1739, 0.5822], ["O", "2a", 0.0363, 0.0608, 0.156], ["O", "2a", 0.2379, 0.4863, 0.0598], ["O", "2a", 0.2614, 0.1183, 0.7956], ["O", "2a", 0.2691, 0.4106, 0.3349], ["O", "2a", 0.2799, 0.1476, 0.5595], ["O", "2a", 0.2917, 0.1314, 0.9962], ["O", "2a", 0.3532, 0.3383, 0.8972], ["O", "2a", 0.4867, 0.4042, 0.7445], ["O", "2a", 0.6322, 0.3365, 0.5947], ["O", "2a", 0.7008, 0.4108, 0.1524], ["O", "2a", 0.7055, 0.1262, 0.5014], ["O", "2a", 0.7213, 0.1551, 0.9409], ["O", "2a", 0.7363, 0.4791, 0.4267], ["O", "2a", 0.7479, 0.1228, 0.7032], ["O", "2a", 0.9608, 0.0574, 0.3438]]}}, "values": {"formation_energy_eV_per_atom": -2.092, "energy_above_hull_meV_per_atom": 121, "band_gap_eV": 0.17, "gap_is_direct": false, "least_direct_gap_eV": 0.25, "density_g_per_cm3": 2.66, "volume_Å3_per_atom": 13.28, "magnetic_order": "antiferromagnetic", "kind_of_order_is_decided_in_this_method": true, "net_moment_μB_per_formula_unit": 0.0, "dimensions_of_bonding": 2, "is_polar": true, "nearest_neighbours_Å": {"P–O": 1.49, "Cr–O": 1.95}, "neighbours": {"Cr": "6 O at 1.95 to 2.01 Å [CrO₆ octahedron, angles 87 to 93°]", "P1, P2, P3, P4 and P5": "4 O at 1.49 to 1.61 Å", "O1, O5, O6, O11, O12 and O15": "1 P at 1.49 Å and 1 Cr at 1.95 to 2.01 Å (P–O–Cr 133 to 137°)", "O2, O4, O10 and O13": "1 P at 1.49 to 1.51 Å", "O3, O7, O8, O9 and O14": "2 P at 1.57 to 1.61 Å (129 to 136° apart)"}, "lowest_mixture_of_other_formulas": [{"formula": "CrP3O9", "space_group": "P2_1/c", "share_of_atoms": 0.619, "formation_energy_eV_per_atom": -2.389, "structure_is_from": "the Materials Project"}, {"formula": "P2O5", "space_group": "Pnma", "share_of_atoms": 0.333, "formation_energy_eV_per_atom": -2.201, "structure_is_from": "the Materials Project"}, {"formula": "O2", "share_of_atoms": 0.048}], "energy_above_that_mixture_meV_per_atom": 121}, "notes_on_the_results": {"notes": ["DFT reaches this structure both by itself and after a learned potential has taken the relaxation's first steps. No distortion of lower symmetry was looked for, except any that an order of spins or orbitals brings, so the crystal may be unstable against one.", "The crystal's relaxation moved far from the starting structure.", "Through its 6 O, Cr shares corners with 6 P. Through their 4 O, P1, P2 and P5 each share corners with 2 Cr and 2 P (P–O–P 129 to 136°). Through their 4 O, P3 and P4 each share corners with 2 P (P–O–P 129 to 136°).", "The strongest bonds, judged by their lengths, form layers, and the shortest contact between those is O–O at 2.72 Å.", "No other structure of this formula was found to lie lower.", "Occupations of the d shells' natural orbitals, out of 1 for each spin, with U = 1 eV on Cr: Cr, majority 0.98, 0.97 × 2, 0.27, 0.26 and minority 0.22, 0.21, 0.08 × 2, 0.07.", "The electrons with a U may settle in several states, and this is the lowest that a search found in this cell."]}, "run_times": {"relaxation_and_ground_state": ["The learned potential PET-OMat, first guess at the structure, which DFT may not use (42 atoms): 29 s on 4 vCPUs (Intel Xeon).", "r²SCAN+U+rVV10 single point, 43 runs: from 16 s (84 atoms, 6 k-points, spin-polarised, light settings) to 2.1 min (84 atoms, 20 k-points, spin-polarised, light settings) on 16 vCPUs, summing to 30 min.", "r²SCAN+U+rVV10 search for the lowest filling of the orbitals, 2 runs (42 atoms, 4 k-points, spin-polarised, light settings): 2.9 to 4.0 min each on 4 vCPUs (Intel Xeon).", "r²SCAN+U+rVV10 search for the lowest filling of the orbitals, 2 runs (84 atoms, 4 k-points, spin-polarised, light settings): 44 to 73 s each on 16 vCPUs (AMD EPYC).", "r²SCAN+U+rVV10 relaxation, 16 runs: from 23 s (42 atoms, 16 k-points, spin-polarised, 2 steps) to 4.9 min (42 atoms, 45 k-points, spin-polarised, 14 steps) on 16 vCPUs, summing to 28 min.", "r²SCAN+U+rVV10 single point with band energies, 2 runs (84 atoms, 48 k-points, spin-polarised): 1.9 min (bands at 10 k-points) and 3.1 min (bands at 56 k-points) on 16 vCPUs (AMD EPYC).", "Together these used 18 vCPU-hours."]}}